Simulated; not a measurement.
{"material": "amorphous Si₄₄B₃₀C₁₈H₈ at 2.402 g/cm³", "family": "covalent amorphous films", "design": {"base": "Si", "second": "H", "second_percent": 8, "third": "C", "third_percent": 18, "fourth": "B", "fourth_percent": 30, "packing": 100}, "nominal_atomic_percent": {"B": 30.0, "C": 18.0, "H": 8.0, "Si": 44.0}, "method": "One cell of this glass, which learned potentials quenched from the melt and DFT then relaxed. One cell's values scatter about the glass's. Springs hindered gas molecules from forming while it was hot, and where there is Si they also hinder any O from bonding to C or H. The density is an input. So fast a quench leaves far more dangling bonds than a real film has, and the composition may really crystallise or unmix. VASP then calculated the cells in r²SCAN+rVV10 at one k-point, without spin. A cell counts as relaxed if no force is over 0.15 eV/Å. A learned potential proposes how the ions follow a strain or a field, and directions in which it slides are pinned. That can leave one cell's modulus a fifth too high. The moduli are Voigt's averages, an upper bound. Neighbours are counted within 0.4 Å of the sum of their covalent radii but not across four-membered rings, and their means are over the atoms other than hydrogen. The mean bond length averages each kind of bond's median, and leaves out bonds to hydrogen. The formation energy is from the elements' crystals and molecules, whose runs had their own cutoff and k-meshes, with no correction. The electrons' responses are plain r²SCAN's. The spectrum is of independent electrons on a finer mesh, with the empty bands raised by HSE06's shift. The index is at 633 nm, from ε∞ in a finite field, with that spectrum's dispersion. A defect's absorption can pull a cell's index below √ε∞.", "check_against_measurements": {"summary": "Against measurements on deposited films, at their measured densities, this method's mean error, and its root-mean-square error in a change, were: Young's modulus 15% high and 31% (9 cases, and 4 with no value); index 31% high and 76% (10 cases, and 7 with no value); dielectric constant κ 4% low and 23% (13 cases, and 1 with no value). Over amorphous materials of all sorts, they were 1% high and 2% for 50 bond lengths, and 1% high and 13% for 53 coordination numbers. The index did no better than predicting no change. No formation energy or thermal conductivity was compared.", "properties": {"Young's modulus": {"bar": "missed, with an error in a change of 31%, against a bar of 22% and 143% for predicting no change", "least_change_taken_as_resolved": "37%"}, "dielectric constant κ": {"bar": "missed, with an error in a change of 23%, against a bar of 15% and 40% for predicting no change", "least_change_taken_as_resolved": "27%"}, "mean bond length": {"bar": "missed, with an error in a change of 2.7% among films, against a bar of 2% and 22% for predicting no change", "least_change_taken_as_resolved": "4%"}, "mean coordination number": {"bar": "missed, with an error in a change of 13% (15% among films), against a bar of 10% and 69% for predicting no change", "least_change_taken_as_resolved": "17%"}}, "failed": {"refractive index": "an error in a change of 76%, against a bar of 3.5% and 18% for predicting no change"}}, "atoms_in_the_cell": {"B": 32, "C": 19, "H": 8, "Si": 46}, "density_g_per_cm3": 2.402, "youngs_modulus_gpa": 160.036, "mean_coordination": 4.237, "mean_bond_length_angstrom": 1.983, "formation_energy_ev_per_atom": 0.296, "pressure_gpa": -0.076, "bulk_modulus_gpa": 101.077, "shear_modulus_gpa": 64.733, "failures": [], "structure_from_the_learned_potential": {"cubic_cell_side_angstrom": 10.902, "positions_angstrom": {"B": [[5.225, 7.025, 4.338], [4.35, 8.539, 4.671], [8.348, 10.195, 5.144], [2.576, 2.446, 6.153], [7.042, 6.3, 9.501], [1.148, 5.312, 0.772], [0.247, 9.645, 3.755], [4.364, 8.444, 0.739], [3.737, 3.26, 0.782], [10.452, 5.635, 1.481], [10.508, 6.191, 3.121], [1.287, 0.928, 8.087], [10.12, 4.491, 2.774], [8.575, 6.21, 5.788], [8.799, 8.537, 5.243], [0.551, 3.389, 2.936], [5.411, 4.642, 10.461], [0.884, 9.041, 7.796], [0.879, 6.681, 1.941], [4.446, 0.26, 10.572], [8.604, 3.949, 3.08], [2.341, 5.708, 1.919], [1.897, 3.987, 1.982], [5.954, 8.662, 4.449], [0.157, 3.951, 1.334], [2.842, 10.704, 10.055], [7.157, 8.954, 5.655], [2.306, 1.239, 1.891], [9.546, 9.469, 4.132], [4.501, 7.331, 10.419], [9.652, 6.407, 9.985], [7.763, 2.454, 2.76]], "C": [[1.976, 1.082, 9.475], [9.274, 6.158, 0.56], [2.929, 2.703, 1.97], [3.245, 0.013, 2.422], [4.857, 4.07, 4.018], [0.887, 0.137, 4.283], [5.474, 6.469, 2.761], [6.894, 4.809, 10.074], [0.44, 10.537, 7.596], [1.241, 2.008, 6.842], [3.4, 1.58, 5.106], [7.438, 4.033, 2.174], [8.502, 6.654, 8.939], [9.415, 7.507, 6.265], [6.823, 8.289, 7.019], [4.773, 4.397, 0.922], [3.096, 9.207, 5.12], [5.667, 9.065, 1.353], [5.935, 7.402, 9.717]], "H": [[3.426, 10.738, 7.32], [3.573, 6.875, 9.803], [2.234, 8.736, 7.631], [4.639, 4.659, 9.541], [8.721, 5.889, 8.168], [8.6, 10.852, 1.522], [8.405, 6.18, 4.524], [2.797, 9.688, 9.397]], "Si": [[9.469, 4.392, 5.919], [0.318, 4.651, 4.469], [5.536, 8.616, 8.254], [5.758, 4.662, 2.51], [5.089, 1.351, 6.046], [5.022, 10.837, 1.56], [6.475, 7.987, 2.666], [8.874, 8.021, 0.935], [9.765, 2.772, 0.161], [6.369, 10.639, 4.738], [3.919, 5.493, 4.818], [0.769, 8.713, 1.962], [0.427, 1.389, 2.947], [8.524, 8.141, 7.789], [6.12, 1.341, 2.994], [4.063, 2.495, 3.522], [0.254, 0.656, 5.974], [6.814, 8.768, 10.797], [9.192, 1.283, 1.896], [8.165, 4.582, 0.505], [0.006, 3.328, 7.475], [2.742, 10.9, 4.256], [1.267, 5.386, 7.679], [8.978, 7.599, 3.328], [1.094, 0.711, 0.2], [7.043, 3.483, 8.706], [10.414, 9.746, 10.812], [3.25, 4.394, 6.809], [0.343, 7.44, 6.634], [8.116, 2.8, 4.859], [0.893, 8.328, 9.651], [5.973, 10.557, 9.434], [9.201, 2.202, 8.754], [9.625, 10.438, 8.537], [1.835, 6.233, 3.776], [6.553, 6.614, 6.094], [3.537, 9.299, 6.978], [4.15, 6.222, 1.384], [0.802, 6.05, 9.841], [2.748, 9.651, 1.105], [1.477, 8.279, 4.747], [5.605, 4.75, 7.242], [5.41, 1.731, 8.518], [5.973, 3.444, 5.405], [8.872, 0.962, 6.099], [3.533, 2.036, 9.991]]}}, "structure_relaxed_by_dft": {"cubic_cell_side_angstrom": 10.902, "positions_angstrom": {"B": [[5.296, 7.006, 4.335], [4.501, 8.67, 4.618], [8.393, 10.271, 5.257], [2.561, 2.476, 6.185], [6.996, 6.28, 9.521], [1.148, 5.269, 0.705], [0.262, 9.628, 3.715], [4.22, 8.572, 0.571], [3.691, 3.272, 0.819], [10.467, 5.637, 1.488], [10.691, 6.152, 3.144], [1.206, 0.974, 8.164], [10.191, 4.476, 2.776], [8.611, 6.249, 5.682], [8.87, 8.628, 5.33], [0.62, 3.343, 2.853], [5.377, 4.579, 10.52], [0.819, 9.037, 7.898], [0.953, 6.668, 1.862], [4.504, 0.442, 10.522], [8.68, 3.928, 3.13], [2.39, 5.68, 1.851], [1.924, 4.007, 1.812], [6.131, 8.618, 4.37], [0.177, 3.92, 1.269], [2.852, 10.83, 10.055], [7.226, 8.979, 5.67], [2.352, 1.235, 1.976], [9.556, 9.568, 4.196], [4.406, 7.288, 10.426], [9.586, 6.266, 9.981], [7.782, 2.441, 2.803]], "C": [[1.849, 1.17, 9.577], [9.235, 6.143, 0.607], [2.915, 2.656, 1.996], [3.278, 0.04, 2.457], [4.878, 4.082, 4.034], [0.875, 0.149, 4.286], [5.504, 6.476, 2.686], [6.842, 4.822, 10.145], [0.453, 10.547, 7.637], [1.224, 2.048, 6.892], [3.386, 1.595, 5.14], [7.484, 4.032, 2.237], [8.449, 6.532, 8.936], [9.475, 7.478, 6.241], [6.875, 8.238, 7.014], [4.791, 4.311, 0.984], [3.182, 9.221, 5.081], [5.475, 9.164, 1.274], [5.878, 7.39, 9.683]], "H": [[3.483, 10.704, 7.326], [3.474, 6.879, 9.762], [2.382, 8.616, 7.678], [4.588, 4.533, 9.6], [8.627, 5.739, 8.179], [8.761, 10.827, 1.372], [8.345, 6.415, 4.305], [2.816, 9.834, 9.383]], "Si": [[9.513, 4.449, 5.723], [0.5, 4.563, 4.411], [5.569, 8.575, 8.201], [5.793, 4.645, 2.53], [5.039, 1.354, 6.124], [5.008, 0.061, 1.557], [6.31, 8.076, 2.478], [8.581, 7.835, 1.17], [9.724, 2.754, 0.089], [6.299, 10.62, 4.846], [3.977, 5.526, 4.812], [0.813, 8.706, 1.867], [0.376, 1.347, 2.918], [8.55, 7.979, 7.784], [6.137, 1.319, 3.074], [4.094, 2.496, 3.564], [0.246, 0.671, 6.012], [6.688, 8.767, 10.801], [9.17, 1.31, 1.862], [8.142, 4.553, 0.543], [10.883, 3.464, 7.391], [2.752, 0.019, 4.284], [1.293, 5.456, 7.602], [9.289, 7.57, 3.54], [0.947, 0.605, 0.251], [6.934, 3.576, 8.723], [10.189, 9.638, 0.165], [3.271, 4.44, 6.788], [0.414, 7.505, 6.59], [8.118, 2.792, 4.858], [0.683, 8.261, 9.718], [5.939, 10.563, 9.389], [9.097, 2.468, 8.561], [9.802, 9.839, 8.718], [1.921, 6.248, 3.709], [6.597, 6.594, 6.041], [3.58, 9.253, 6.988], [4.197, 6.154, 1.27], [0.681, 5.923, 9.773], [2.673, 9.782, 1.095], [1.544, 8.277, 4.696], [5.612, 4.797, 7.206], [5.324, 1.776, 8.593], [5.986, 3.416, 5.422], [8.899, 1.083, 6.252], [3.401, 2.154, 10.037]]}}, "run_times": ["melt and quenches on learned NEPs in LAMMPS, and an anneal on PET-MAD-S 1.6, 6 runs (105 to 106 atoms): 3,027 to 5,279 s each on 4 vCPUs (AMD EPYC, Intel Xeon).", "r²SCAN+rVV10 relaxation in VASP, 6 runs (105 to 106 atoms): 534 to 1,345 s each on 16 vCPUs (AMD EPYC).", "r²SCAN response to a field in VASP, 4 runs (105 to 106 atoms): 1,145 to 2,330 s each on 16 vCPUs (AMD EPYC, Intel Xeon).", "r²SCAN+rVV10 force constants in VASP, 4 runs (105 to 106 atoms): 357 to 718 s each on 16 vCPUs (AMD EPYC).", "r²SCAN+rVV10 elastic constants in VASP, 6 runs (105 to 106 atoms): 835 to 1,280 s each on 16 vCPUs (AMD EPYC, Intel Xeon).", "HSE06 levels in VASP, 4 runs (105 to 106 atoms): 69 to 87 s each on 16 vCPUs (AMD EPYC, Intel Xeon).", "r²SCAN optical spectrum in VASP, 4 runs (105 to 106 atoms): 278 to 490 s each on 16 vCPUs (AMD EPYC)."]}